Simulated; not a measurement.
{"formula": "ScGe", "space_group": "Pnma", "property": "optical response and colour of a metal", "method": {"name": "r²SCAN", "program": "dft", "known_error": "In our tests on 21 metals, its reflectance near 633 nm missed the measured one by 4 percentage points in the median, but by 19 to 28 in copper, TiN and AuAl₂, and in an earlier test by 38 in VN."}, "notes": ["The spectrum is that of independent particles, without local fields or spin–orbit coupling. The free electrons' damping isn't calculated, but taken as 0.1 eV. The transitions between bands are smeared by 0.1 eV, and their lifetimes, which would smooth peaks and dips, are left out.", "A reflectance is a flat surface's at normal incidence, and the colour is that of its mirror reflection in daylight. They and ε are means over polarisations. The film is free-standing and has that mean ε, and the sunlight is AM1.5G. The sphere is far smaller than the wavelength, and a value for a range is a mean over photon energy. The dip is the lowest clear local minimum from 390 to 750 nm, and its place is only rough.", "The lowest plasmon is taken as the first energy at which ε₁ rises through zero with an ε₂ under 2, or under 5 if that zero is sharp. The strongest peak of energy loss can lie far higher. Over 8 eV ε₁ often grazes zero, so the plasmon can be many eV wide, and another zero could have counted. Its energy hasn't been tested against measurement."], "values": {"unscreened_plasma_energy_of_free_electrons_eV": 3.73, "least_unscreened_plasma_energy_over_polarisations_eV": 2.1, "polarisation_of_plasmon_and_onset": "along b", "lowest_plasmon_eV": 16.21, "interband_onset_eV": null, "reflectance_percent": {"450 nm": 42, "550 nm": 45, "633 nm": 43, "650 nm": 43}, "permittivity_at_633_nm": {"ε1": 7.8, "ε2": 15}, "dip_in_reflectance": {"wavelength_nm": 730, "reflectance_percent": 42}, "interband_ε2": {"0.5 eV": 16, "0.75 eV": 29, "1 eV": 31, "1.25 eV": 16, "1.5 eV": 13, "2 eV": 14, "3 eV": 15, "5 eV": 11}, "colour_CIELAB": {"L*": 73, "a*": -3, "b*": 1, "C*": 3}, "sunlight_absorbed_by_an_opaque_piece_percent": 50, "daylight_through_a_10_nm_film_percent": 28, "width_of_hyperbolic_range_eV": 0.24, "absorption_of_a_small_sphere_in_water_um2_per_um3": {"400 to 700 nm": 12, "700 to 1350 nm": 7.3}, "mean_interband_ε2_from_800_to_2500_nm": 22}, "structure": {"cell": {"a": 7.479, "b": 3.753, "c": 5.427}, "sites": [["Sc", "4c", 0.1807, 0.25, 0.1219], ["Ge", "4c", 0.0443, 0.25, 0.6509]], "relaxed_in": "r²SCAN", "starting_structure": "a calculated one from the Alexandria database"}, "ground_state": {"method": "r²SCAN", "program": "dft", "energy_above_hull_meV_per_atom": 13, "magnetic_order": "none"}, "notes_on_the_results": {"notes": ["The free electrons' plasma energy is 3.73 eV (2.1 along a, 5.5 along b and 2.7 along c). The plasmon is given for light polarised along b, where the crystal conducts best. That polarisation's ε₁ first rises through zero at 1.59 eV, but with an ε₂ of 9.5 that is too damped to count as a plasmon. The lowest zero that is sharp, or has little loss, is the plasmon at 16.21 eV.", "Up to 8 eV, the mean ε₂ of the transitions between bands has local peaks of 36 at 0.9 eV and 16 at 2.3 eV. For light polarised along b, the ε₂ of the transitions between bands is already over 1 at 0.3 eV, the lowest energy that is looked at, so no onset is given. A clear window, in which it stays under 1 just above the plasmon, is looked for only where the plasmon lies under 5 eV.", "At 633 nm, by axis, ε is 9.2 + 19i along a, 8.7 + 11i along b and 5.5 + 14i along c. Depending on the polarisation, it reflects 48% along a, 38% along b and 42% along c, a contrast of 11 points by the unrounded values.", "The absorption of a small sphere of it in water has no strong, clear peak between 0.5 and 5 eV, but rises to 45 μm² per μm³ by 5 eV. The sphere's plasmon needs ε₁ near −3.5 and a small ε₂.", "From 0.46 eV to 0.70 eV the crystal is hyperbolic: ε₁ is negative for one polarisation and positive for another, and in both larger in size than ε₂. The loss matters least at 0.55 eV, where ε is 24 + 19i along a, −77 + 35i along b and 33 + 25i along c. Its lower end is set by the positive ε₁, and just beyond it ε is 19 + 20i along c. Its upper end is set by the positive ε₁, and just beyond it ε is 27 + 27i along a.", "The remaining notes are on the crystal's structure and ground state.", "The crystal lies 13 meV per atom above another structure of this formula, one from the Materials Project in space group Cmcm."]}, "run_times": {"this_property": ["r²SCAN single point with independent-particle optics (8 atoms, 384 k-points, 65 empty bands): 26 min on 4 vCPUs (AMD EPYC)."]}}